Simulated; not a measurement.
{"formula": "Rb2ThF6", "space_group": "P-62m", "property": "point defect", "of": {"defect": "Rb vacancy"}, "method": {"name": "HSE06 supercell at one k-point, with the atoms held where r²SCAN left them after a search in PBEsol, and corrected for its size", "program": "VASP 6.6.1, with our DFT code for the band gap and the permittivities, and pydefect 0.10.1 for the correction", "known_error": "This sort of defect wasn't checked systematically, but donors' levels deeper than 0.1 eV were 0.3 eV from measured ones on average, and anion vacancies' 0.5 eV; it binds localised holes less deeply than our study in r²SCAN, by up to 2 eV in the widest gaps."}, "notes": ["Charges from +3 to −1 were calculated, in a supercell of 54 atoms whose images lie 10.3 Å apart. There, at one mean-value k-point, away from Γ, VASP relaxed 14 defect structures with PBEsol, and then, with r²SCAN, the best at each charge that the defect held. A relaxation stops, often at its first step in the second functional, once it is predicted to gain under 4 meV more in the first or 8 meV in the second, and that gain is counted. One that runs out of steps may have up to 50 meV left. The size correction (after Kumagai and Oba) uses a static permittivity of 5.9 to 11.5 by axis.", "The remaining notes are on the crystal's structure and ground state.", "The gap of a halide in r²SCAN is typically 25 to 35% too narrow, by our tests."], "caution": "Some of these results are doubtful; see the notes after them.", "structure": {"cell": {"a": 6.854, "c": 3.837}, "sites": [["Rb", "2c", "1/3", "2/3", 0], ["Th", "1b", 0, 0, 0.5], ["F", "3f", 0.2201, 0, 0], ["F", "3g", 0.6657, 0, 0.5]], "relaxed_in": "r²SCAN", "starting_structure": "a measured one from the Crystallography Open Database"}, "values": {"host_band_gap_eV": 8.72, "stable_charges": [0, -1], "further_charges_may_be_stable": true, "transition_levels": [{"charges": "0/-1", "above_valence_band_eV": 1.14, "below_conduction_band_eV": 7.59}]}, "ground_state": {"method": "r²SCAN", "program": "our DFT code", "energy_above_hull_meV_per_atom": 0, "magnetic_order": "none"}, "notes_on_the_results": {"notes": ["VASP then ran HSE06 on two of the defect's structures and on the perfect cell, with the atoms held. Those are the states that were stable in r²SCAN or might become so, and the hybrid hasn't tested any other charge. The valence-band top is the perfect cell's highest level, moved by r²SCAN's step from its k-point to the true top, and the gap of 8.7 eV is HSE06's by our DFT code. These values leave out spin–orbit coupling, which narrows the ground state's gap by 0.04 eV.", "As the Fermi level rises through the gap, the defect's charge goes from 0 to −1. (0/−1) lies 1.14 eV above the valence-band top and 7.59 eV below the conduction-band bottom. No positive state was found to be stable in the gap (but no starting structure put a second hole into the first one's distortion).", "Counting from the valence-band top, the study from r²SCAN's energies, in the same gap, has (0/−1) at 2.41 eV. That study's energy at a charge of 0 isn't plain r²SCAN's, whose self-interaction tends to spread a carrier. The trapped hole's energy is taken from its orbital, as calculated in the same structure without that carrier.", "At a charge of −1, its 9 nearest F (at first 2.76 to 2.98 Å away) move about 0.1 Å outwards. At a charge of 0, with one unpaired electron and 97% of the atoms' spin on two F, its 9 nearest F (at first 2.76 to 2.98 Å away) move by up to 0.2 Å outwards and 0.3 Å inwards.", "With self-interaction taken out, the study in r²SCAN traps a hole 2.41 eV from the valence-band top, at a charge of 0. Methods can differ by half an eV or more on such a carrier, even on one structure.", "Much of the conduction-band bottom lies on Th, whose 5f levels r²SCAN misplaces, so the defect's levels are less sure than usual.", "HSE06 often makes so wide a gap too narrow, by a few tenths of an eV or, in the widest, by over 2 eV, so levels may lie further from one edge or both than is given, and one just inside the true gap may be missed."]}, "run_times": {"this_property": ["Our DFT code, r²SCAN single point (9 atoms, 96 k-points): 7 s on 4 vCPUs (AMD EPYC).", "Our DFT code, HSE06 single point with band energies (9 atoms, 45 k-points, bands at 3 k-points): 20 s on 16 vCPUs (AMD EPYC).", "Our DFT code, r²SCAN single point with band energies (9 atoms, 200 k-points, bands at 4 k-points): 10 s on 4 vCPUs (AMD EPYC).", "Our DFT code, r²SCAN DFPT Γ-point phonons, permittivity and Born charges with their ground state (9 atoms, 96 k-points, further k-points of its own for the field's response): 19 s on 16 vCPUs (AMD EPYC).", "pydefect, finite-size charge corrections, 22 runs: 1 to 3 s each on 4 vCPUs, summing to 45 s.", "Its runs, timed or not, include those on the perfect crystal, and the semilocal search for the defect's structures."]}}